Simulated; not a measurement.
{"title": "A matched pair for the selective deposition of Mo: Mo(NtBu)₂(NMe₂)₂, with SiMe₃(NMe₂) as the inhibitor, on Mo(110) and on Si₃N₄", "precursor": "Mo(NtBu)₂(NMe₂)₂ [bis(tert-butylimido)bis(dimethylamido)molybdenum]", "inhibitor": "SiMe₃(NMe₂) [(dimethylamino)trimethylsilane]", "co-reactant": "H₂ [hydrogen]", "series": ["Selective deposition: each precursor, after SiMe₃(NMe₂) [(dimethylamino)trimethylsilane], on two surfaces. The first is bare Mo(110), and the second is amorphous Si₃N₄ with 4.3 NH₂ and 4.3 NH per nm²", "Selective deposition: Mo(NtBu)₂(NMe₂)₂ [bis(tert-butylimido)bis(dimethylamido)molybdenum], after each inhibitor, on two surfaces. The first is bare Mo(110), and the second is amorphous Si₃N₄ with 4.3 NH₂ and 4.3 NH per nm²"], "method": "Plane-wave PAW DFT, on periodic slabs. Learned potentials quenched any glass and proposed the poses and paths, and r²SCAN+rVV10 refined the lowest, so it gives the structures, bond lengths and charges. The other functionals' energies are single points on those structures, with hybrids only where the slab has a gap. A lower pose or path may exist, and only a few sorts of first reaction were searched. On a layer those were up to three sorts at what is left of the surface, and one attack on the inhibitor.", "known_errors": "Such calculations failed our test of whether they predict a measured selectivity. A kinetic rule, which we fixed beforehand, turned their energies into a call of growth on one surface, on the other, or with no selectivity. It was right for 22 of 50 published cases (44%), where always saying “no selectivity” is right for 25. Of the 25 selective cases it got 6 and had 3 backwards, and it called 9 of the other 25 selective. Where all the functionals agreed it was right for 19 of 38. On 24 further cases it got 11, as does that same guess. This tests the slabs, the energies and that rule together, and says nothing of any one energy's accuracy. The simpler comparisons of rates that are given here weren't tested themselves, and neither they nor the methods' agreement should be read as a forecast of whether or where a film grows. Each surface is one small, ideal patch, which is taken to stay as it is. A rate is that of the most reactive site that was found, however scarce, so a face with few such sites can seem as reactive as one with many. Steps, grain boundaries, dirt, later reactions, the precursor's decomposition in the gas and the growth of nuclei are left out, so a ratio of first steps' rates isn't a film's selectivity. This method's transition states missed our check against measurements: r²SCAN+rVV10 put 18 of 19, mostly of small molecules on silicon and metals, lower against the gas than experiments do, and was off by 0.38 eV on average (76% of their mean size, or 3.7 decades in a rate at 250 °C), and rev-vdW-DF2 by 0.30 eV (59%). A second check judged r²SCAN+rVV10's mean errors by pass marks that we fixed beforehand. Its measurements are mostly of small molecules, and its desorptions mostly of weakly bound ones, near 200 K. The 55 free-energy barriers to desorption from metals were 22% off, mostly too high, which passes, but is no better than guessing one value for all (rev-vdW-DF2 was 30% off, mostly too low, and misses). Without Au and Ag r²SCAN+rVV10's error is 32%, which would miss. The 31 on bare oxides and graphite were 18% off, which passes (rev-vdW-DF2 was 29% off, and misses). The 20 prefactors of desorption were 1.5 decades off, mostly too high, which only just passes, but is no better than guessing one value for all. The 16 free-energy barriers to a first reaction on metals were 26% off, mostly too low, which misses (rev-vdW-DF2 was 26% off, mostly too low, and misses). The 14 free-energy barriers to a layer's decomposition on metals were 51% off, mostly too high, which misses, and is no better than guessing one value for all (rev-vdW-DF2 was 50% off, and misses). The worst was four times too high, in a perfect layer that left its fragments no free site, and 3 more layers gave no value. The 10 chances that a precursor reacts at a collision were 4.2 decades off, too high in 8, which misses, and is no better than guessing one value for all (rev-vdW-DF2 was 4.0 decades off, too high in 8, and misses). About half of those references are our estimates from the dose that saturates a face, whereas the calculation is for its best site. The 12 chances that H₂ or CH₄ reacts at a collision with a metal were 1.6 decades off, too high in 12, which passes (rev-vdW-DF2 was 1.0 decades off, too high in 10, and passes). The 43 full layers' densities were 27% off, which misses. On metals the outcome was right for 42 of 43 molecules that react on heating, and 18 of 27 that leave whole, which misses. Another 5 of its slowest cases hadn't ended. No rate was checked for a precursor of Mo, Ru or Hf, on a native oxide, or for any precursor on a layer. The Si₃N₄ slab isn't in its lowest form. The values here count from the slab as it was prepared, unless they say otherwise.", "definitions": "Energies are electronic ones, in eV, with no zero-point term. A binding energy, a top and a reaction energy count from the surface and the molecule apart, and are negative where they lie lower. A reaction's top is its highest saddle, or what stands in for one, and its products may lie higher still. Its barrier is that top above the whole molecule's bound state, as it's given. No barrier was searched between that state and the gas or a path's start, so the desorption barrier is taken as the binding's size. A reaction's values are those of the site where its path was followed, and its product may lie lower at another. A table of the fastest reaction's rates takes each method's own fastest at each temperature. But on a layer each reaction's way in from the gas was followed too, and gives the top where it's the harder step. A layer's loss counts from the intact layer, with any co-reactant apart. It's that of one of the better-held molecules, so a weaker one may go sooner, and the last ones later. A method that has no value for it is given r²SCAN+rVV10's in the fates. Those and the uptakes are a freshly dosed layer's, before any co-reactant. A star marks what is bound to the surface, and ·H a molecule or ligand that has taken up a hydrogen.", "rates": {"about": "Rates are by transition-state theory, from each named method's energies on r²SCAN+rVV10's structures, with a value for each temperature. The spread is the range of the methods' logarithms. rev-vdW-DF2 and optB88-vdW are close kin, so their agreement shows little. Gases are ideal, with their translation, rigid rotation, symmetry number and spin. Calculated vibrations are r²SCAN+rVV10's harmonic ones, of the whole molecule and of the surface's light atoms that it engages. A small imaginary one counts as real, and any under 50 cm⁻¹ is raised to that. Estimated vibrations come from a rule of ours, which turns a gas's rigid motions into soft vibrations and is fitted to calculated ones, so their prefactors are only typical ones. On 919 calculated states, most of them outside that fit, it misses the free energy's thermal part by 12% on average (about 13-fold in a rate at 280 °C), and by far more with bulky ligands, so it's shifted to match a like calculated state where there is one. For a bulky precursor that is bonded or reacting on an insulator's layer, that shift instead comes from fits of ours to how tightly its structure is held, made on about 4,000 calculated states. With each face left out in turn, they miss those states' thermal part by 5% on average (about threefold in a rate at 250 °C). They're less sure in the most crowded states, and at a top that is no saddle. On a conductor's layer the same fits are used, and are less sure, since they were made on insulators. They're corrected there by half of their mean miss on the clean face, for that precursor or else for others. Every site is taken to cover 0.2 nm², to match the calculated one, to ignore its neighbours and to trap each molecule that strikes it while it's empty. Desorption follows from that by detailed balance. “At once” marks a constant over kT/h, about 10¹³ s⁻¹, where this theory fails and no spread is given. A reaction's rate is how fast an unreacted site is converted for good, if that were its only reaction. A product can fall back until its by-product leaves, or until a further step uses it up, which is assumed to take a second. Only the time that a site spends unreacted is counted, so a rate can exceed that step's. A layer's group that leaves as a molecule counts as lost only once it's in the gas. An H atom that splits off an arriving molecule on a metal is assumed not to return. The rate includes the wait for a molecule, so it can't exceed the collisions, and methods that all reach that limit may still differ on the barrier. Tunnelling, other conformers and a weakly bound molecule's free gliding are left out, so the spread isn't the whole error. These are single steps on an ideal face, and not rates of growth.", "celsius": [150, 250, 350], "pressures_Pa": {"precursor": 10, "inhibitor": 100, "co-reactant": 100}}, "surfaces": {"Mo(110)": {"is": "bare Mo(110)", "work_function_eV": {"r²SCAN+rVV10": 4.75}}, "Si₃N₄": {"is": "amorphous Si₃N₄ with 4.3 NH₂ and 4.3 NH per nm²", "note": "This is one patch of 1.2 nm² of one glass, whose sites differ from each other and from other patches'. Its top has tetrahedra that share an edge, which may be unusually reactive.", "slab's_band_edges_from_the_vacuum_eV": {"r²SCAN+rVV10": {"highest_filled": -4.53, "lowest_empty": -0.76}, "HSE06-D3(BJ)": {"highest_filled": -5.15, "lowest_empty": -0.75}}}}, "precursor_on_the_clean_surfaces": {"Mo(110)": {"cell": "1.54 nm², 88 atoms before the gas, 3×3 k-points and 510 eV", "whole_molecule": {"held_by": "4 bonds between its N and the face's Mo and 4 bonds between its Mo and the face's Mo", "shortest_distances_Å": {"its N to the face's Mo": 1.97, "its Mo to the face's Mo": 2.65}, "its_most_stretched_bond": "Mo–N, by 18%", "bader_charge_of_the_bound_molecule_e": -1.7, "binding_energy_eV": {"r²SCAN+rVV10": -5.3, "rev-vdW-DF2": -4.66, "optB88-vdW": -4.65, "spread": "0.65 eV (12%)"}, "vibrations": "calculated", "desorption": {"log10_prefactor_per_second_at_250_C": 24.0, "log10_rate_constant_per_second": {"r²SCAN+rVV10": [-39.7, -27.5, -19.2], "rev-vdW-DF2": [-32.1, -21.3, -14.1], "optB88-vdW": [-31.9, -21.2, -14.0], "spread": [7.8, 6.3, 5.2]}}}, "fastest_reaction_by_r²SCAN+rVV10_at_250_C": {"equation": "Mo(NtBu)₂(NMe₂)₂ → Mo(NtBu)(NMe₂)₂* + NtBu*", "sort": "scission of its Mo–NtBu bond", "lengths_at_its_top_Å": {"Mo–N, parting": 3.67}, "bader_charge_of_the_gas's_atoms_at_its_end_e": -1.91, "vibrations": "calculated", "log10_prefactor_per_second_at_250_C": 13.8}, "log10_rate_of_the_fastest_reaction_per_site_per_second": {"r²SCAN+rVV10": [4.2, 4.1, 4.1], "rev-vdW-DF2": [4.2, 4.1, 4.1], "optB88-vdW": [4.2, 4.1, 4.1], "spread": [0.0, 0.0, 0.0]}, "other_reactions": [{"equation": "Mo(NtBu)₂(NMe₂)₂ → Mo(NtBu)₂(NMe₂)* + NMe₂*", "doubts": ["Some of these results are doubtful; see the notes after them."], "notes_on_the_results": {"doubts": ["Its reaction energy is that of a lower form of the product, to which no way was calculated."]}}, {"equation": "Mo(NtBu)₂(NMe₂)₂ → C₁₂H₂₉MoN₄* + H*, by C–H scission", "doubts": ["Some of these results are doubtful; see the notes after them."], "notes_on_the_results": {"doubts": ["Another proposed path, which might be lower, came to nothing in DFT.", "Its reaction energy is that of a lower form of the product, to which no way was calculated."]}}]}, "Si₃N₄": {"cell": "2.33 nm², 210 atoms before the gas, 1×1 k-points and 510 eV", "whole_molecule": {"held_by": "no bond or hydrogen bond, going by distances", "shortest_distances_Å": {"its Mo to the face's H": 3.03}, "bader_charge_of_the_bound_molecule_e": -0.01, "binding_energy_eV": {"r²SCAN+rVV10": -1.11, "rev-vdW-DF2": -0.93, "optB88-vdW": -1.3, "HSE06-D3(BJ)": -1.22, "ωB97M-V": -1.21, "spread": "0.37 eV (33%)"}, "vibrations": "calculated", "desorption": {"log10_prefactor_per_second_at_250_C": 19.0, "log10_rate_constant_per_second": {"r²SCAN+rVV10": [7.0, 9.3, 10.9], "rev-vdW-DF2": [9.2, 11.1, 12.3], "optB88-vdW": [4.8, 7.5, 9.3], "HSE06-D3(BJ)": [5.7, 8.3, 10.0], "ωB97M-V": [5.8, 8.4, 10.0], "spread": [4.4, 3.6, 3.0]}}}, "fastest_reaction_by_r²SCAN+rVV10_at_250_C": {"equation": "N–H* + Mo(NtBu)₂(NMe₂)₂ → N–Mo(NtBu)₂(NMe₂)* + HNMe₂", "sort": "exchange of its NMe₂ with the face's N–H", "lengths_at_its_top_Å": {"N–H, parting": 1.27, "H–N, forming": 1.35, "Mo–N, forming": 2.37}, "barrier_eV": {"r²SCAN+rVV10": 0.69, "rev-vdW-DF2": 0.7, "optB88-vdW": 0.73, "HSE06-D3(BJ)": 0.72, "ωB97M-V": 0.79, "spread": "0.10 eV (14%)"}, "reaction_energy_with_the_by_product_in_the_gas_eV": {"r²SCAN+rVV10": -0.75, "rev-vdW-DF2": -0.62, "optB88-vdW": -0.9, "HSE06-D3(BJ)": -1.0, "ωB97M-V": -0.89, "spread": "0.38 eV (51%)"}, "desorption_barrier_of_the_by_product_eV": "The products lie under 0.1 eV higher apart than where the path ended, which may be a strained state.", "vibrations": "calculated", "log10_prefactor_per_second_at_250_C": 10.0}, "log10_rate_of_the_fastest_reaction_per_site_per_second": {"r²SCAN+rVV10": [-0.4, -1.3, -1.9], "rev-vdW-DF2": [-2.8, -3.2, -3.5], "optB88-vdW": [1.2, 0.1, -0.8], "HSE06-D3(BJ)": [0.5, -0.6, -1.3], "ωB97M-V": [-0.4, -1.3, -1.9], "spread": [4.0, 3.3, 2.7]}, "other_reactions": [{"equation": "Mo(NtBu)₂(NMe₂)₂ → MoC₁₂H₃₀N₄*, with new covalent bonds, with further changes of bonds", "doubts": ["Some of these results are doubtful; see the notes after them."], "r²SCAN+rVV10": {"reaction_energy_eV": -1.83}, "notes_on_the_results": {"doubts": ["Bonds other than its own changed too, and the energies include that.", "Its reaction energy is that of a lower form of the product, to which no way was calculated."]}}, {"equation": "N–H* + Mo(NtBu)₂(NMe₂)₂ → N–Mo(NtBu)(NHtBu)(NMe₂)₂*", "r²SCAN+rVV10": {"reaction_energy_eV": -0.72}, "notes_on_the_results": {"doubts": ["At 250 °C its product mostly falls back.", "A path with a saddle 0.32 eV lower was passed over, for its poorer product or its other stages."]}}]}}, "inhibitor_on_the_clean_surfaces": {"Mo(110)": {"cell": "1.12 nm², 64 atoms before the gas, 3×3 k-points and 510 eV", "whole_molecule": {"held_by": "1 bond between its N and the face's Mo", "shortest_distances_Å": {"its N to the face's Mo": 2.45}, "its_most_stretched_bond": "Si–N, by 5%", "bader_charge_of_the_bound_molecule_e": -0.12, "binding_energy_eV": {"r²SCAN+rVV10": -1.33, "rev-vdW-DF2": -1.1, "optB88-vdW": -1.15, "spread": "0.23 eV (17%)"}, "vibrations": "calculated", "desorption": {"log10_prefactor_per_second_at_250_C": 18.6, "log10_rate_constant_per_second": {"r²SCAN+rVV10": [3.2, 6.1, 8.1], "rev-vdW-DF2": [5.9, 8.4, 10.0], "optB88-vdW": [5.3, 7.9, 9.6], "spread": [2.7, 2.3, 1.9]}}}, "fastest_reaction_by_r²SCAN+rVV10_at_250_C": {"equation": "SiMe₃(NMe₂) → C₅H₁₄NSi* + H*, by C–H scission", "doubts": ["Some of these results are doubtful; see the notes after them."], "sort": "scission of one of its C–H bonds", "lengths_at_its_top_Å": {"C–H, parting": 1.43}, "bader_charge_of_the_gas's_atoms_at_its_end_e": -1.11, "vibrations": "calculated", "log10_prefactor_per_second_at_250_C": 12.0, "notes_on_the_results": {"doubts": ["Its reaction energy is that of a lower form of the product, to which no way was calculated."]}}, "log10_rate_of_the_fastest_reaction_per_site_per_second": {"r²SCAN+rVV10": [5.4, 5.3, 5.3], "rev-vdW-DF2": [5.4, 5.3, 4.8], "optB88-vdW": [5.4, 5.2, 4.6], "spread": [0.0, 0.1, 0.7]}, "other_reactions": [{"equation": "SiMe₃(NMe₂) → SiC₄H₁₂N* + CH₃*", "doubts": ["Some of these results are doubtful; see the notes after them."], "notes_on_the_results": {"doubts": ["Its reaction energy is that of a lower form of the product, to which no way was calculated."]}}, {"equation": "SiMe₃(NMe₂) → SiMe₃* + NMe₂*", "doubts": ["Some of these results are doubtful; see the notes after them."], "notes_on_the_results": {"doubts": ["No path was found.", "On its path the molecule comes near its periodic image, so the values include that contact."]}}]}, "Si₃N₄": {"cell": "1.16 nm², 105 atoms before the gas, 1×1 k-points and 510 eV", "whole_molecule": {"held_by": "1 hydrogen bond between its N and the face's H", "shortest_distances_Å": {"its N to the face's H": 2.12}, "bader_charge_of_the_bound_molecule_e": 0.01, "binding_energy_eV": {"r²SCAN+rVV10": -0.71, "rev-vdW-DF2": -0.63, "optB88-vdW": -0.85, "HSE06-D3(BJ)": -0.76, "ωB97M-V": -0.79, "spread": "0.22 eV (31%)"}, "vibrations": "calculated", "desorption": {"log10_prefactor_per_second_at_250_C": 17.7, "log10_rate_constant_per_second": {"r²SCAN+rVV10": [10.6, 12.0, 12.9], "rev-vdW-DF2": [11.5, 12.8, "at once"], "optB88-vdW": [9.0, 10.7, 11.8], "HSE06-D3(BJ)": [10.0, 11.5, 12.5], "ωB97M-V": [9.7, 11.3, 12.3], "spread": [2.5, 2.1, null]}}}, "fastest_reaction_by_r²SCAN+rVV10_at_250_C": {"equation": "N–H* + SiMe₃(NMe₂) → N–SiMe₃* + HNMe₂", "sort": "exchange of its NMe₂ with the face's N–H", "lengths_at_its_top_Å": {"N–H, parting": 1.58, "H–N, forming": 1.1, "Si–N, forming": 2.41}, "barrier_eV": {"r²SCAN+rVV10": 1.38, "rev-vdW-DF2": 1.32, "optB88-vdW": 1.37, "HSE06-D3(BJ)": 1.37, "ωB97M-V": 1.45, "spread": "0.13 eV (9%)"}, "top_eV": {"r²SCAN+rVV10": 0.67, "rev-vdW-DF2": 0.69, "optB88-vdW": 0.52, "HSE06-D3(BJ)": 0.61, "ωB97M-V": 0.66, "spread": "0.17 eV (25%)"}, "reaction_energy_with_the_by_product_in_the_gas_eV": {"r²SCAN+rVV10": -0.42, "rev-vdW-DF2": -0.34, "optB88-vdW": -0.43, "HSE06-D3(BJ)": -0.54, "ωB97M-V": -0.44, "spread": "0.20 eV (48%)"}, "desorption_barrier_of_the_by_product_eV": {"r²SCAN+rVV10": 0.5, "rev-vdW-DF2": 0.45, "optB88-vdW": 0.59, "HSE06-D3(BJ)": 0.53, "ωB97M-V": 0.55, "spread": "0.14 eV (28%)"}, "vibrations": "calculated", "log10_prefactor_per_second_at_250_C": 11.4}, "log10_rate_of_the_fastest_reaction_per_site_per_second": {"r²SCAN+rVV10": [-9.9, -8.2, -7.1], "rev-vdW-DF2": [-10.1, -8.4, -7.2], "optB88-vdW": [-8.0, -6.8, -5.9], "HSE06-D3(BJ)": [-9.2, -7.7, -6.6], "ωB97M-V": [-9.8, -8.1, -7.0], "spread": [2.1, 1.6, 1.3]}}}, "inhibitor_layers": {"Mo(110)": {"form": "a layer of SiC₅H₁₄N from SiMe₃(NMe₂), held by C–Mo and N–Mo bonds (SiMe₃(NMe₂) → SiC₅H₁₄N* + ½ H₂)", "molecules_in_the_cell": 3, "molecules_per_nm2": 2.0, "height_Å": 5.5, "bonds_to_the_face": {"C–Mo": {"for_each_molecule": 2.3, "mean_Å": 2.36}, "N–Mo": {"for_each_molecule": 1.0, "mean_Å": 2.44}}, "share_of_the_face_hidden_from_above": 0.82, "widest_opening_from_above_Å": 1.9, "widest_opening_with_one_missing_Å": 7.2, "energy_of_adding_the_first_eV": {"r²SCAN+rVV10": -1.64, "rev-vdW-DF2": -1.46, "optB88-vdW": -1.42, "spread": "0.22 eV (13%)"}, "loss_by_heat": {"equation": "C₅H₁₄NSi* → CH₂* + C₄H₁₂NSi*", "doubts": ["Only the scission of one of each molecule's Si–C bonds was searched. Its other bonds may part far sooner.", "Some of these results are doubtful; see the notes after them."], "vibrations": "calculated and estimated", "log10_rate_of_crossing_its_top_per_molecule_per_second": {"r²SCAN+rVV10": [9.5, 10.1, 10.5], "rev-vdW-DF2": [9.8, 10.3, 10.7], "optB88-vdW": [8.6, 9.4, 9.9], "spread": [1.2, 0.9, 0.8]}, "notes_on_the_results": {"doubts": ["By r²SCAN+rVV10 at 250 °C its product mostly falls back, so its rate of crossing is an upper limit on its decomposing by this path.", "In C₅H₁₄NSi* → CH₂* + C₄H₁₂NSi* nothing was followed to the gas. Its products lie where the path ended, which may be far above their lowest places. So the molecule may decompose nearly as fast as it crosses that top."]}}, "loss_by_H₂": {"equation": "C₅H₁₄NSi* + H₂ → SiMe₃(NMe₂) + H*", "doubts": ["Some of these results are doubtful; see the notes after them."], "reaction_energy_with_the_by_product_in_the_gas_eV": {"r²SCAN+rVV10": 0.46, "rev-vdW-DF2": 0.46, "optB88-vdW": 0.58, "spread": "0.12 eV (26%)"}, "vibrations": "calculated", "notes_on_the_results": {"doubts": ["Its path passes through a minimum at -1.47 eV in r²SCAN+rVV10, and its rate includes the wait there, with another state's vibrations standing in for that minimum's.", "This is of H₂'s binding. The bound molecule has a bond far longer than in the gas (H–H, by 25%), so it's only loosely called whole.", "The layer is crowded, in that its weakest molecule gains 0.4 eV less than a lone one in r²SCAN+rVV10. Any one molecule's loss can relieve that, so a fast loss may only thin the layer."]}}}, "Si₃N₄": {"no_layer": "No layer was built, since by r²SCAN+rVV10 the whole molecule leaves within a second even at 100 °C, and no reaction that was found would leave a lasting product within an hour at 1 kPa and up to 400 °C."}}, "precursor_on_a_layer_with_one_molecule_missing": {"Mo(110)": {"note": "These take the layer as given, though r²SCAN+rVV10 doesn't show it to stay at 150 or 250 or 350 °C.", "cell": "1.54 nm², with 130 atoms in the slab and its layer, 2×2 k-points and a cutoff of 510 eV", "not_searched": ["No further reaction was searched, since in the learned potential the precursor reacts freely with the face itself."], "whole_molecule": {"held_by": "bonding of its Mo to the face's Mo, bonding of its N to the face's Mo and bonding of its C to the face's Mo", "shortest_distances_Å": {"its N to the face's Mo": 2.17, "its Mo to the face's Mo": 2.78}, "height_of_its_Mo_above_the_undisturbed_layer's_highest_heavy_atom_Å": -2.3, "bader_charge_of_the_bound_molecule_e": -1.13, "binding_energy_eV": {"r²SCAN+rVV10": -3.26, "rev-vdW-DF2": -2.8, "optB88-vdW": -3.02, "spread": "0.46 eV (14%)"}, "vibrations": "estimated", "desorption": {"log10_prefactor_per_second_at_250_C": 25.2, "log10_rate_constant_per_second": {"r²SCAN+rVV10": [-13.5, -6.1, -1.1], "rev-vdW-DF2": [-8.0, -1.7, 2.6], "optB88-vdW": [-10.6, -3.7, 0.9], "spread": [5.5, 4.4, 3.7]}}}, "fastest_reaction_by_r²SCAN+rVV10_at_250_C": {"equation": "Mo(NtBu)₂(NMe₂)₂ → Mo(NtBu)(NMe₂)₂* + NtBu*", "doubts": ["Some of these results are doubtful; see the notes after them."], "sort": "scission of its Mo–NtBu bond", "lengths_at_its_top_Å": {"Mo–N, parting": 2.71}, "vibrations": "estimated", "log10_prefactor_per_second_at_250_C": 13.7, "notes_on_the_results": {"doubts": ["By r²SCAN+rVV10 at 250 °C its product mostly falls back, so its rate rests on the assumed further step, and would be higher if that is quicker, as when its parts move apart on the metal or one of them desorbs.", "The search moved inhibitors by up to 1.9 Å across the face, and the energies include that. No barrier to those moves was calculated, so the layer may block more than this shows."]}}, "log10_rate_of_the_fastest_reaction_per_site_per_second": {"r²SCAN+rVV10": [3.1, 2.6, 2.3], "rev-vdW-DF2": [2.5, 2.1, 1.8], "optB88-vdW": [3.2, 2.7, 2.3], "spread": [0.7, 0.6, 0.5]}}}, "comparison": {"about": "These are calculated steps on ideal slabs, and no forecast of whether or where a film grows, even where the methods agree. A rule that we built on such steps called 22 of 50 published cases of selective deposition rightly (44%), where always saying “no selectivity” gets 25. What follows comes from the same states as the rates above. The precursor's uptake is how often an empty site gains it for at least a second. Where the bound molecule stays that long, every collision is assumed to count, less any that a calculated saddle before that state turns back. Otherwise it's the collisions times the chance of its likeliest reaction that leaves its central atom there. It has a range where a product can fall back or carry that atom off, or where the whole molecule, if it ignored its neighbours, would fill most sites but leaves within a second, as the further step that uses that state up takes a second or no time. Where r²SCAN+rVV10 has a by-product leave within that second, its calculated exit is the further step, and gives no range. By our own criterion the inhibitor stays where a lone molecule takes the layer's form within 100 s at 100 Pa, and then can't return to the gas within a second. A form that loses an H to a metal, or an acidic one to a bare metallic nitride's N or a metal's adsorbed O (whose hop to the metal is assumed), stays instead unless it's over 0.2 eV uphill in free energy, with that H adsorbed or gone as H₂ at 0.1 Pa, and always where we lack the H's energy. The layer is then taken to be complete, unless heat removes one of its molecules, or takes one over the top of a scission on a metal (other than a β hydrogen's), within a second, which may only thin it, and the precursor then has no rate. Nor has it where a form that wouldn't last crosses such a top, or loses one of two fragments other than H, sooner than it returns to the gas. Otherwise, where no form stays the surface is taken to be clean, though a few molecules may still break there, and where only another form does, whose layer wasn't calculated, the precursor has no rate. A layer is full by our own cut-off on what a further molecule gains, and a missing molecule's site is as it was before the inhibitor came. Further bonds, cross-links and reactions of a molecule's leftover ligands are left out, and only a few sorts of loss were searched. A form that has given off a by-product is assumed not to return, though on a hydroxylated oxide it might, by taking a neighbouring OH's proton.", "the_inhibitor's_fate": {"Mo(110)": {"note": "These leave out a possible way of decomposing, which wasn't searched.", "r²SCAN+rVV10": ["thins or decomposes", "thins or decomposes", "thins or decomposes"], "rev-vdW-DF2": ["thins or decomposes", "thins or decomposes", "thins or decomposes"], "optB88-vdW": ["thins or decomposes", "thins or decomposes", "thins or decomposes"]}, "Si₃N₄": {"r²SCAN+rVV10": ["reacts too slowly to stay", "reacts too slowly to stay", "reacts too slowly to stay"], "rev-vdW-DF2": ["reacts too slowly to stay", "reacts too slowly to stay", "reacts too slowly to stay"], "optB88-vdW": ["reacts too slowly to stay", "reacts too slowly to stay", "reacts too slowly to stay"], "HSE06-D3(BJ)": ["reacts too slowly to stay", "reacts too slowly to stay", "reacts too slowly to stay"], "ωB97M-V": ["reacts too slowly to stay", "reacts too slowly to stay", "reacts too slowly to stay"]}}, "log10_of_the_precursor's_uptake_on_Mo(110)_over_that_on_Si₃N₄": {"without the inhibitor": {"r²SCAN+rVV10": [4.6, 5.5, 6.0], "rev-vdW-DF2": [6.9, 7.3, 7.6], "optB88-vdW": [2.8, 4.0, 4.8], "spread": [4.1, 3.3, 2.8]}}, "at_250_C": {"without the inhibitor": "By r²SCAN+rVV10, on Mo(110) the precursor binds by 5.3 eV and stays, and is assumed to be taken up at every collision, which is an upper limit, as any barrier on its way in is left out. On Si₃N₄ the precursor is taken up by reacting (N–H* + Mo(NtBu)₂(NMe₂)₂ → N–Mo(NtBu)₂(NMe₂)* + HNMe₂), at about 10^-1 s⁻¹. Its calculated uptake is at least tenfold faster on Mo(110) by all 3 methods. It's over 1 s⁻¹ on both by optB88-vdW."}}, "run_times": {"about": "Measured hours of all the calculations that this pair draws on, most of which other records share. A card is a GPU.", "programs": ["dft", "dft", "PET-MAD-S 1.6.0", "dft-python", "simple-dftd3 1.7"], "r²SCAN+rVV10": {"core_hours": 3089.36, "card_hours": 0.09}, "rev-vdW-DF2": {"core_hours": 219.12}, "optB88-vdW": {"core_hours": 202.54}, "HSE06-D3(BJ)": {"core_hours": 2.07, "card_hours": 0.1}, "ωB97M-V": {"core_hours": 0.24, "card_hours": 0.33}, "searches, and other runs": {"core_hours": 711.44, "card_hours": 0.23}}}